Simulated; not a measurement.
{"formula": "LiBeAsO4", "space_group": "I-4", "property": "band gap", "method": {"name": "HSE06, without phonons or spin–orbit coupling, but for the values that name the coupling", "program": "dft"}, "notes": ["Coordinates of k are in the reciprocal axes of the conventional cell."], "values": {"band_gap_eV": 6.62, "gap_type": "indirect", "valence_top_at": "zone-boundary point k = (0.5, 0, 0.5)", "conduction_bottom_at": "Γ", "least_direct_gap_eV": 6.89, "least_direct_gap_at": "Γ", "band_gap_with_spin_orbit_eV": 6.62}, "structure": {"cell": {"a": 4.497, "c": 7.336}, "sites": [["Li", "2a", 0, 0, 0], ["Be", "2c", 0, 0.5, 0.25], ["As", "2b", 0, 0, 0.5], ["O", "8g", 0.1771, 0.2605, 0.3745]], "relaxed_in": "r²SCAN", "starting_structure": "a calculated one from the Alexandria database"}, "ground_state": {"method": "r²SCAN", "program": "dft", "energy_above_hull_meV_per_atom": 0, "band_gap_eV": 5.33, "magnetic_order": "none"}, "notes_on_the_results": {"notes": ["Spin–orbit coupling doesn't change the gap in r²SCAN on this structure, and so is taken not to change HSE06's."], "on_the_method": {"known_error": "In our tests on 19 crystals other than halides to which it gave over 6 eV, HSE06 missed the measured gap, mostly an edge of absorption, by 0.65 eV on average, and was usually too narrow."}}, "run_times": {"this_property": ["HSE06 single point with band energies (7 atoms, 75 k-points, bands at 4 k-points): 9 s on 16 vCPUs (AMD EPYC).", "r²SCAN+SOC single point with band energies (7 atoms, 5×5×5 k-mesh, with a search for the band edges over many further k-points): 15 s on 16 vCPUs (Intel Xeon).", "Together these used 6.4 vCPU-minutes.", "Of these, the runs added for a study of the band edges with spin–orbit coupling (methods run: r²SCAN+SOC) used 4.0 vCPU-minutes.", "A calculation may also rest on runs that weren't added for it."]}}